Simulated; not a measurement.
{"formula": "Na3Mn2InS6", "space_group": "P-1", "property": "relaxed structure and formation energy", "method": {"name": "r²SCAN", "program": "dft", "known_error": "On compounds other than oxides and halides in our tests, it missed measured formation enthalpies by 0.06 eV per atom and volumes by 1.6% on average. Its competing phases and elements may have used any of our builds. Put on one zero, their energies agreed within 0.13 meV per atom in nine of ten, but about one magnetic run in fifty ended in another state."}, "notes": ["A learned potential took the relaxation's first steps, and DFT finished it. No distortion of lower symmetry was looked for, except any that an order of spins or orbitals brings, so the crystal may be unstable against one.", "The hull is built from a list of measured and predicted phases of these elements, in the same method. Most of those were relaxed by a learned potential and then loosely by DFT, which in a few left the potential's cell as it was.", "In our tests the cohesive energies of 22 transition metals missed by 0.4 eV per atom on average, and a compound carries its elements' errors in proportion.", "A label such as Na1 counts that element's sites, in the structure's order.", "Our list of phases has no other structure of this formula, so none was compared.", "r²SCAN can choose the wrong magnetic order, or give one to a crystal that really has none."], "caution": "Some of these results are doubtful; see the notes after them.", "values": {"formation_energy_eV_per_atom": -1.106, "energy_above_hull_meV_per_atom": 27, "cohesive_energy_eV_per_atom": 3.59, "band_gap_eV": 0.93, "gap_is_direct": false, "least_direct_gap_eV": 1.0, "density_g_per_cm3": 3.44, "volume_Å3_per_atom": 19.56, "magnetic_order": "antiferromagnetic", "kind_of_order_is_decided_in_this_method": true, "net_moment_μB_per_formula_unit": 0.0, "dimensions_of_bonding": 3, "is_polar": false, "nearest_neighbours_Å": {"Mn–S": 2.38, "In–S": 2.56, "Na–S": 2.76}, "neighbours": {"Na1 and Na2": "6 S at 2.76 to 2.97 Å [NaS₆ octahedron, angles 73 to 105°]", "Mn": "6 S (4 at 2.38 to 2.39 and 2 at 2.78 to 2.83 Å) [MnS₆ octahedron, uneven bonds, angles 84 to 95°]", "In": "6 S (4 at 2.56 and 2 at 2.80 Å) [InS₆ octahedron, angles 84 to 96°]", "S1": "2 Mn at 2.38 and 2.39 Å (96° apart), 1 In at 2.80 Å and 3 Na (1 at 2.87, 1 at 2.92 and 1 at 2.97 Å)", "S2 and S3": "2 Mn (1 at 2.38 and 1 at 2.78 to 2.83 Å), 1 In at 2.56 Å and 3 Na at 2.76 to 2.88 Å"}, "shortest_distances_of_other_pairs_Å": {"Mn–Mn": 3.55, "Na–Na": 3.56, "Mn–In": 3.57, "Na–In": 3.85, "Na–Mn": 3.87}, "lowest_mixture_of_other_formulas": [{"formula": "NaMnS2", "space_group": "Pmn2_1", "share_of_atoms": 0.667, "formation_energy_eV_per_atom": -1.146, "structure_is_by_analogy": true}, {"formula": "NaInS2", "space_group": "R-3m", "share_of_atoms": 0.333, "formation_energy_eV_per_atom": -1.107, "structure_is_from": "the Materials Project"}], "energy_above_that_mixture_meV_per_atom": 27}, "structure": {"cell": {"a": 6.311, "b": 6.321, "c": 6.836, "alpha": 81.3, "beta": 72.72, "gamma": 64.36}, "sites": [["Na", "1a", 0, 0, 0], ["Na", "2i", 0.3359, 0.3279, 0.0069], ["Mn", "2i", 0.1693, 0.6635, 0.4979], ["In", "1f", 0.5, 0, 0.5], ["S", "2i", 0.0717, 0.3611, 0.7016], ["S", "2i", 0.2483, 0.9688, 0.2827], ["S", "2i", 0.3962, 0.673, 0.7166]], "relaxed_in": "r²SCAN", "before_relaxation": {"source": "a calculated one from the Alexandria database", "space_group": "C2/m", "cell": {"a": 6.395, "b": 11.112, "c": 6.964, "beta": 107.9}, "sites": [["Na", "2a", 0, 0, 0], ["Na", "4g", 0, 0.3368, 0], ["Mn", "4h", 0, 0.1667, 0.5], ["In", "2d", 0, 0.5, 0.5], ["S", "4i", 0.219, 0, 0.7082], ["S", "8j", 0.2462, 0.3247, 0.707]]}}, "notes_on_the_results": {"notes": ["The crystal's relaxation began in space group C2/m with 12 atoms in the primitive cell, and didn't keep that symmetry.", "Through its 6 S, each Na shares edges with 6 Na, 4 Mn and 2 In, and corners with 4 Mn and 2 In. Through its 6 S, Mn shares edges with 6 Na, 3 Mn and 3 In, and corners with 6 Na. Through its 6 S, In shares edges with 6 Na and 6 Mn, and corners with 6 Na.", "The formation energy is relative to bcc Na, antiferromagnetic δ-Mn (lower in r²SCAN than its usual form), tetragonal In and orthorhombic S₈.", "Against the structure on which the magnetic orders were first compared, the lowest one's relaxation strains the crystal by up to 4.9% and shifts atoms by up to 0.18 Å.", "The band gap is indirect, from a point near k = (0.33, 0.56, 0.32) to the zone-boundary point k = (0, 0.5, 0.5). The least direct gap lies at a point near k = (0.17, 0.36, 0.3). Here k is in the reciprocal axes of the conventional cell.", "Without a U, the gap in r²SCAN of a compound with moments on an open d shell can be several times too narrow."]}, "run_times": {"relaxation_and_ground_state": ["The learned potential PET-OMat, first guess at the structure, which DFT may not use (12 atoms): 12 s on 4 vCPUs (AMD EPYC).", "r²SCAN single point (12 atoms, 45 k-points, spin-polarised): 17 s on 4 vCPUs (Intel Xeon).", "r²SCAN single point, 24 runs (spin-polarised): from 8 s to 76 s (both of those: 24 atoms, 120 k-points, light settings) on 16 vCPUs, summing to 12 min.", "r²SCAN relaxation, 8 runs (spin-polarised): from 16 s (12 atoms, 180 k-points, 7 steps) to 92 s (24 atoms, 48 k-points, 4 steps) on 16 vCPUs, summing to 7.6 min.", "r²SCAN single point with band energies, 3 runs (12 atoms, 180 k-points, spin-polarised): from 37 s (bands at 15 k-points) to 64 s (bands at 303 k-points) on 16 vCPUs (Intel Xeon), summing to 2.4 min.", "Together these used 5.8 vCPU-hours."]}}